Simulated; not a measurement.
{"series": "exchange with a surface group, as the crystal changes (reaction: H₂O(g) + H* → OH* + H₂(g); face: (10-10); cover of the other sites: none; other atom's group: H)", "what_changes": "the crystal", "about": "These values are gathered from the members' own records, and the series may have further members that aren't given here. A pair of members is compared in the methods that have both. The methods disagree on it if two put it in opposite orders, each by more than any stated margin, and it's otherwise too close to tell if one is within that margin. Signs are counted likewise. A percentage is null where the mean size is within the margin. Agreement between methods doesn't show that they're right.", "quantities": [{"quantity": "the barrier from the lowest earlier minimum on the surface to the saddle, in eV", "methods_and_checks": ["Plane-wave PAW DFT on slabs in the DFT code, with no zero-point terms. A learned potential proposed the structures, r²SCAN+rVV10 converged them, and any other method is a single point on those. This sort of step hasn't been checked against measurements. Where 17 of our saddles' energies from the gas were set against experiments, mostly for small molecules on silicon and metals, r²SCAN+rVV10 was off by 0.38 eV on average (70% of their mean size), and too low in 16. On the same structures the error was 0.30 eV (55%) in rev-vdW-DF2, 0.28 eV (51%) in RPBE. RPBE has no dispersion term, so can put a state that dispersion binds, as it does a large adsorbed molecule, far too high. The methods' agreement is therefore also counted without it."], "members": [{"member": "AlN, at a surface Al atom", "r²SCAN+rVV10": 0.56, "HSE06-D3(BJ)": 0.66, "rev-vdW-DF2": 0.5, "RPBE": 0.49, "ωB97M-V": 0.58}, {"member": "GaN, at a surface Ga atom", "note": "No path was found."}, {"member": "InN, at a surface In atom", "r²SCAN+rVV10": 0.86, "HSE06-D3(BJ)": 0.98, "rev-vdW-DF2": 0.8, "RPBE": 0.81}], "agreement": {"margin": 0.03, "all methods but RPBE": {"on_each_member's_sign": {"agree": 2, "disagree": 0}, "on_each_pair's_order": {"agree": 1, "disagree": 0}}, "all methods": {"on_each_member's_sign": {"agree": 2, "disagree": 0}, "on_each_pair's_order": {"agree": 1, "disagree": 0}}, "HSE06-D3(BJ) against r²SCAN+rVV10": {"on_each_member's_sign": {"agree": 2, "disagree": 0}, "on_each_pair's_order": {"agree": 1, "disagree": 0}, "mean_difference": 0.11, "mean_absolute_difference_as_percent_of_the_mean_size": 15.5, "mean_absolute_difference_in_changes_between_members_as_percent_of_their_mean_size": 6.7}, "rev-vdW-DF2 against r²SCAN+rVV10": {"on_each_member's_sign": {"agree": 2, "disagree": 0}, "on_each_pair's_order": {"agree": 1, "disagree": 0}, "mean_difference": -0.06, "mean_absolute_difference_as_percent_of_the_mean_size": 8.5, "mean_absolute_difference_in_changes_between_members_as_percent_of_their_mean_size": 0.0}, "RPBE against r²SCAN+rVV10": {"on_each_member's_sign": {"agree": 2, "disagree": 0}, "on_each_pair's_order": {"agree": 1, "disagree": 0}, "mean_difference": -0.06, "mean_absolute_difference_as_percent_of_the_mean_size": 8.5, "mean_absolute_difference_in_changes_between_members_as_percent_of_their_mean_size": 6.7}}}, {"quantity": "the largest rise on the whole way from the reactants to the products, any desorption included, in eV", "methods_and_checks": ["Plane-wave PAW DFT on slabs in the DFT code, with no zero-point terms. A learned potential proposed the structures, r²SCAN+rVV10 converged them, and any other method is a single point on those. This sort of step hasn't been checked against measurements. Where 17 of our saddles' energies from the gas were set against experiments, mostly for small molecules on silicon and metals, r²SCAN+rVV10 was off by 0.38 eV on average (70% of their mean size), and too low in 16. On the same structures the error was 0.30 eV (55%) in rev-vdW-DF2, 0.28 eV (51%) in RPBE. RPBE has no dispersion term, so can put a state that dispersion binds, as it does a large adsorbed molecule, far too high. The methods' agreement is therefore also counted without it."], "members": [{"member": "AlN, at a surface Al atom", "r²SCAN+rVV10": 0.56, "HSE06-D3(BJ)": 0.66, "rev-vdW-DF2": 0.5, "RPBE": 0.49, "ωB97M-V": 0.58}, {"member": "GaN, at a surface Ga atom", "note": "No path was found."}, {"member": "InN, at a surface In atom", "r²SCAN+rVV10": 0.86, "HSE06-D3(BJ)": 0.98, "rev-vdW-DF2": 0.8, "RPBE": 0.81}], "agreement": {"margin": 0.03, "all methods but RPBE": {"on_each_member's_sign": {"agree": 2, "disagree": 0}, "on_each_pair's_order": {"agree": 1, "disagree": 0}}, "all methods": {"on_each_member's_sign": {"agree": 2, "disagree": 0}, "on_each_pair's_order": {"agree": 1, "disagree": 0}}, "HSE06-D3(BJ) against r²SCAN+rVV10": {"on_each_member's_sign": {"agree": 2, "disagree": 0}, "on_each_pair's_order": {"agree": 1, "disagree": 0}, "mean_difference": 0.11, "mean_absolute_difference_as_percent_of_the_mean_size": 15.5, "mean_absolute_difference_in_changes_between_members_as_percent_of_their_mean_size": 6.7}, "rev-vdW-DF2 against r²SCAN+rVV10": {"on_each_member's_sign": {"agree": 2, "disagree": 0}, "on_each_pair's_order": {"agree": 1, "disagree": 0}, "mean_difference": -0.06, "mean_absolute_difference_as_percent_of_the_mean_size": 8.5, "mean_absolute_difference_in_changes_between_members_as_percent_of_their_mean_size": 0.0}, "RPBE against r²SCAN+rVV10": {"on_each_member's_sign": {"agree": 2, "disagree": 0}, "on_each_pair's_order": {"agree": 1, "disagree": 0}, "mean_difference": -0.06, "mean_absolute_difference_as_percent_of_the_mean_size": 8.5, "mean_absolute_difference_in_changes_between_members_as_percent_of_their_mean_size": 6.7}}}, {"quantity": "the saddle's energy from the gas, in eV", "methods_and_checks": ["Plane-wave PAW DFT on slabs in the DFT code, with no zero-point terms. A learned potential proposed the structures, r²SCAN+rVV10 converged them, and any other method is a single point on those. This sort of step hasn't been checked against measurements. Where 17 of our saddles' energies from the gas were set against experiments, mostly for small molecules on silicon and metals, r²SCAN+rVV10 was off by 0.38 eV on average (70% of their mean size), and too low in 16. On the same structures the error was 0.30 eV (55%) in rev-vdW-DF2, 0.28 eV (51%) in RPBE. RPBE has no dispersion term, so can put a state that dispersion binds, as it does a large adsorbed molecule, far too high. The methods' agreement is therefore also counted without it."], "members": [{"member": "AlN, at a surface Al atom", "r²SCAN+rVV10": -1.03, "HSE06-D3(BJ)": -0.87, "rev-vdW-DF2": -0.92, "RPBE": -0.53, "ωB97M-V": -0.94}, {"member": "GaN, at a surface Ga atom", "note": "No path was found."}, {"member": "InN, at a surface In atom", "r²SCAN+rVV10": -0.06, "HSE06-D3(BJ)": 0.11, "rev-vdW-DF2": 0.05, "RPBE": 0.4}], "agreement": {"margin": 0.03, "all methods but RPBE": {"on_each_member's_sign": {"agree": 1, "disagree": 1}, "on_each_pair's_order": {"agree": 1, "disagree": 0}}, "all methods": {"on_each_member's_sign": {"agree": 1, "disagree": 1}, "on_each_pair's_order": {"agree": 1, "disagree": 0}}, "HSE06-D3(BJ) against r²SCAN+rVV10": {"on_each_member's_sign": {"agree": 1, "disagree": 1}, "on_each_pair's_order": {"agree": 1, "disagree": 0}, "mean_difference": 0.165, "mean_absolute_difference_as_percent_of_the_mean_size": 30.3, "mean_absolute_difference_in_changes_between_members_as_percent_of_their_mean_size": 1.0}, "rev-vdW-DF2 against r²SCAN+rVV10": {"on_each_member's_sign": {"agree": 1, "disagree": 1}, "on_each_pair's_order": {"agree": 1, "disagree": 0}, "mean_difference": 0.11, "mean_absolute_difference_as_percent_of_the_mean_size": 20.2, "mean_absolute_difference_in_changes_between_members_as_percent_of_their_mean_size": 0.0}, "RPBE against r²SCAN+rVV10": {"on_each_member's_sign": {"agree": 1, "disagree": 1}, "on_each_pair's_order": {"agree": 1, "disagree": 0}, "mean_difference": 0.48, "mean_absolute_difference_as_percent_of_the_mean_size": 88.1, "mean_absolute_difference_in_changes_between_members_as_percent_of_their_mean_size": 4.1}}}, {"quantity": "the adsorption energy, in eV", "methods_and_checks": ["Plane-wave PAW DFT on slabs in the DFT code, with no zero-point terms. A learned potential proposed the structures, r²SCAN+rVV10 converged them, and any other method is a single point on those. This sort of step hasn't been checked against measurements. Where 17 of our saddles' energies from the gas were set against experiments, mostly for small molecules on silicon and metals, r²SCAN+rVV10 was off by 0.38 eV on average (70% of their mean size), and too low in 16. On the same structures the error was 0.30 eV (55%) in rev-vdW-DF2, 0.28 eV (51%) in RPBE. RPBE has no dispersion term, so can put a state that dispersion binds, as it does a large adsorbed molecule, far too high. The methods' agreement is therefore also counted without it."], "members": [{"member": "AlN, at a surface Al atom", "r²SCAN+rVV10": -1.58, "HSE06-D3(BJ)": -1.53, "rev-vdW-DF2": -1.42, "RPBE": -1.02, "ωB97M-V": -1.51}, {"member": "InN, at a surface In atom", "r²SCAN+rVV10": -0.92, "HSE06-D3(BJ)": -0.87, "rev-vdW-DF2": -0.75, "RPBE": -0.42}], "agreement": {"margin": 0.03, "all methods but RPBE": {"on_each_member's_sign": {"agree": 2, "disagree": 0}, "on_each_pair's_order": {"agree": 1, "disagree": 0}}, "all methods": {"on_each_member's_sign": {"agree": 2, "disagree": 0}, "on_each_pair's_order": {"agree": 1, "disagree": 0}}, "HSE06-D3(BJ) against r²SCAN+rVV10": {"on_each_member's_sign": {"agree": 2, "disagree": 0}, "on_each_pair's_order": {"agree": 1, "disagree": 0}, "mean_difference": 0.05, "mean_absolute_difference_as_percent_of_the_mean_size": 4.0, "mean_absolute_difference_in_changes_between_members_as_percent_of_their_mean_size": 0.0}, "rev-vdW-DF2 against r²SCAN+rVV10": {"on_each_member's_sign": {"agree": 2, "disagree": 0}, "on_each_pair's_order": {"agree": 1, "disagree": 0}, "mean_difference": 0.165, "mean_absolute_difference_as_percent_of_the_mean_size": 13.2, "mean_absolute_difference_in_changes_between_members_as_percent_of_their_mean_size": 1.5}, "RPBE against r²SCAN+rVV10": {"on_each_member's_sign": {"agree": 2, "disagree": 0}, "on_each_pair's_order": {"agree": 1, "disagree": 0}, "mean_difference": 0.53, "mean_absolute_difference_as_percent_of_the_mean_size": 42.4, "mean_absolute_difference_in_changes_between_members_as_percent_of_their_mean_size": 9.1}}}, {"quantity": "the reaction energy, in eV", "methods_and_checks": ["Plane-wave PAW DFT on slabs in the DFT code, with no zero-point terms. A learned potential proposed the structures, r²SCAN+rVV10 converged them, and any other method is a single point on those. This sort of step hasn't been checked against measurements. Where 17 of our saddles' energies from the gas were set against experiments, mostly for small molecules on silicon and metals, r²SCAN+rVV10 was off by 0.38 eV on average (70% of their mean size), and too low in 16. On the same structures the error was 0.30 eV (55%) in rev-vdW-DF2, 0.28 eV (51%) in RPBE. RPBE has no dispersion term, so can put a state that dispersion binds, as it does a large adsorbed molecule, far too high. The methods' agreement is therefore also counted without it."], "members": [{"member": "AlN, at a surface Al atom", "r²SCAN+rVV10": -1.47, "HSE06-D3(BJ)": -1.32, "rev-vdW-DF2": -1.39, "RPBE": -1.19, "ωB97M-V": -1.4}, {"member": "GaN, at a surface Ga atom", "r²SCAN+rVV10": -0.57, "HSE06-D3(BJ)": -0.46, "rev-vdW-DF2": -0.52, "RPBE": -0.34, "ωB97M-V": -0.5}, {"member": "InN, at a surface In atom", "r²SCAN+rVV10": -0.4, "HSE06-D3(BJ)": -0.14, "rev-vdW-DF2": -0.34, "RPBE": -0.12}], "agreement": {"margin": 0.03, "all methods but RPBE": {"on_each_member's_sign": {"agree": 3, "disagree": 0}, "on_each_pair's_order": {"agree": 3, "disagree": 0}}, "all methods": {"on_each_member's_sign": {"agree": 3, "disagree": 0}, "on_each_pair's_order": {"agree": 3, "disagree": 0}}, "HSE06-D3(BJ) against r²SCAN+rVV10": {"on_each_member's_sign": {"agree": 3, "disagree": 0}, "on_each_pair's_order": {"agree": 3, "disagree": 0}, "mean_difference": 0.173, "mean_absolute_difference_as_percent_of_the_mean_size": 21.3, "mean_absolute_difference_in_changes_between_members_as_percent_of_their_mean_size": 14.0}, "rev-vdW-DF2 against r²SCAN+rVV10": {"on_each_member's_sign": {"agree": 3, "disagree": 0}, "on_each_pair's_order": {"agree": 3, "disagree": 0}, "mean_difference": 0.0633, "mean_absolute_difference_as_percent_of_the_mean_size": 7.8, "mean_absolute_difference_in_changes_between_members_as_percent_of_their_mean_size": 2.8}, "ωB97M-V against r²SCAN+rVV10": {"on_each_member's_sign": {"agree": 2, "disagree": 0}, "on_each_pair's_order": {"agree": 1, "disagree": 0}, "mean_difference": 0.07, "mean_absolute_difference_as_percent_of_the_mean_size": 6.9, "mean_absolute_difference_in_changes_between_members_as_percent_of_their_mean_size": 0.0}, "RPBE against r²SCAN+rVV10": {"on_each_member's_sign": {"agree": 3, "disagree": 0}, "on_each_pair's_order": {"agree": 3, "disagree": 0}, "mean_difference": 0.263, "mean_absolute_difference_as_percent_of_the_mean_size": 32.4, "mean_absolute_difference_in_changes_between_members_as_percent_of_their_mean_size": 4.7}}}]}